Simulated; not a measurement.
{"formula": "Mg2NiSbO6", "space_group": "P2_1/m", "property": "orbital make-up of the electronic states", "method": {"name": "r²SCAN+U (U = 2.4 eV on Ni), with Löwdin's projections of the states", "program": "our DFT code", "known_error": "In our tests on eleven compounds of Cr to Ni, VASP's U, which acts on other orbitals than our DFT code's, gave the d states 1 to 9 points more of the valence edge, in one made the lowest empty state another band's, and moved the d states' centre up by up to 0.4 eV and the anion's p down by up to 0.6 in the five where those were compared, while another choice of orbitals often changes a share by 10 to 60% of itself."}, "notes": ["Our DFT code projects the states on free atoms' orbitals, made orthogonal by Löwdin's method, and our own script averages over energy, so counts and shares are approximate.", "A shell's centre is the mean energy of the middle 80% of its filled states, over all its element's atoms, and its marks are the means around their 10% and 90% points. Its count includes its share of the bonds, so a formally empty shell has one too.", "What a shell has below the lowest energy that is counted, as in the 2s bands of N, O and F, is left out, so its count can be short.", "Energies are from the valence-band top, and states are counted down to −12 eV, or −17 for Sb 5s. A shell may have gaps between its marks, so its centre is a mean and needn't be a level. Weight in a distant band can pull a mark far out, and the centre too.", "The U lowers the filled states of the shell that it acts on and raises the empty ones, so these figures depend on its size.", "The shares of the highest filled and the lowest empty state are means over any states that are degenerate with them. Those within 0.3 eV can differ, since a flatter band nearby can outweigh that state.", "The rest of the states lies in shells that aren't named, such as most elements' outer s, or in no orbital, as between the atoms. Most metals' empty p shells aren't projected on, so their neighbours' counts and shares take in part of that weight.", "These states are calculated without spin–orbit coupling, which would split Sb 5p.", "The remaining notes are on the crystal's structure and ground state.", "In our tests on oxides, the gap in r²SCAN with a U missed measured ones by 0.5 eV on average, and was about as often too wide as too narrow.", "r²SCAN+U can choose the wrong magnetic order, or give one to a crystal that really has none."], "caution": "The crystal's structure or ground state is in some doubt; see the notes after the results.", "values": {"filled_shells": {"Ni 3d": {"electrons_per_atom": 8.0, "centre_eV": -3.23, "lower_mark_eV": -5.2, "upper_mark_eV": -1.0}, "Sb 5s": {"electrons_per_atom": 0.6, "centre_eV": -8.37, "lower_mark_eV": -9.0, "upper_mark_eV": -5.5}, "Sb 5p": {"electrons_per_atom": 1.1, "centre_eV": -5.09, "lower_mark_eV": -6.5, "upper_mark_eV": -2.6}, "O 2p": {"electrons_per_atom": 5.2, "centre_eV": -2.66, "lower_mark_eV": -5.6, "upper_mark_eV": -0.7}}, "shares_within_0.3_eV_of_the_valence_band_top_percent": {"O 2p": 80, "Ni 3d": 17, "the rest": 3}, "shares_within_0.3_eV_of_the_conduction_band_bottom_percent": {"O 2p": 61, "Ni 3d": 33, "Sb 5p": 1, "the rest": 5}, "shares_of_the_highest_filled_state_percent": {"O 2p": 76, "Ni 3d": 20, "the rest": 3}, "shares_of_the_lowest_empty_state_percent": {"O 2p": 61, "Ni 3d": 33, "Sb 5p": 1, "the rest": 6}, "other_spins_edge_below_the_valence_band_top_eV": 0.23, "other_spins_edge_above_the_conduction_band_bottom_eV": 2.04, "top_and_bottom_have_opposite_spins": false}, "structure": {"cell": {"a": 5.181, "b": 7.408, "c": 5.278, "beta": 94.21}, "sites": [["Mg", "2e", 0.025, 0.25, 0.5732], ["Mg", "2e", 0.5248, 0.25, 0.0314], ["Ni", "2a", 0, 0, 0], ["Sb", "2d", 0.5, 0, 0.5], ["O", "2e", 0.6329, 0.25, 0.4228], ["O", "2e", 0.8868, 0.25, 0.9276], ["O", "4f", 0.1678, 0.0626, 0.3176], ["O", "4f", 0.3342, 0.0696, 0.804]], "relaxed_in": "r²SCAN+U (U = 2.4 eV on Ni)", "starting_structure": "a calculated one from the Alexandria database"}, "ground_state": {"method": "r²SCAN+U", "program": "our DFT code", "energy_above_hull_meV_per_atom": 128, "magnetic_order": "ferromagnetic", "kind_of_order_is_decided_in_this_method": false}, "notes_on_the_results": {"notes": ["The remaining notes are on the crystal's structure and ground state.", "The magnetic order is undecided, since the lowest states are too close to rank with confidence.", "The gap depends on the order: in r²SCAN+U and on the same k-points, another state, with opposed spins and no net moment, has a gap that is 0.07 eV wider.", "The electrons with a U may settle in several states, and this is the lowest that a search found in this cell."]}, "run_times": {"this_property": ["Our DFT code, r²SCAN+U single point with density of states (20 atoms, 144 k-points, 968-point k-mesh for the density of states, spin-polarised): 1.9 min on 16 vCPUs (AMD EPYC)."]}}